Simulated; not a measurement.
{"formula": "Rh2Zn2Ga", "space_group": "P4/mbm", "property": "Bader charges", "method": {"name": "r²SCAN, with Bader's analysis of the density", "program": "our DFT code", "known_error": "In our tests on over 100 crystals, our DFT code's and VASP's mean charges of an element differed by 0.01 e in the median, and by about 0.3 e at most, in perchlorates, where our DFT code's match a calculation with all the electrons."}, "notes": ["A Bader charge is not an oxidation state: in a salt it's usually smaller, and in an alloy it also counts how the atoms share the space.", "Our own script averages the atoms' charges, and gives any maximum of the density on a bond between two like atoms of a non-metal or metalloid to those atoms.", "Electrons between the atoms, as in an electride, count as an atom's unless the density has a maximum there."], "values": {"mean_charges_e": {"Rh": -0.65, "Zn": 0.41, "Ga": 0.49}, "mean_basin_volumes_Å3": {"Rh": 17.7, "Zn": 12.6, "Ga": 13.7}}, "structure": {"cell": {"a": 6.295, "c": 3.751}, "sites": [["Rh", "4g", 0.15, 0.65, 0], ["Zn", "4h", 0.3498, 0.8498, 0.5], ["Ga", "2a", 0, 0, 0]], "relaxed_in": "r²SCAN", "starting_structure": "a calculated one from the Alexandria database"}, "ground_state": {"method": "r²SCAN", "program": "our DFT code", "energy_above_hull_meV_per_atom": 116, "magnetic_order": "none"}, "run_times": {"this_property": ["Our DFT code, r²SCAN single point with Bader charges (10 atoms, 576 k-points): 43 s on 4 vCPUs (Intel Xeon)."]}}